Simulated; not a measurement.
{"formula": "TlBiTe2", "space_group": "R-3m", "property": "surface energy and band edges", "of": {"face": "(1 0 -1 4)", "termination": "Te, with TlBi at 0.10 Å beneath it as cut"}, "method": {"name": "r²SCAN+rVV10 on a slab, with HSE06 for the band edges that are marked so", "program": "dft", "known_error": "In our tests on ten faces, ionisation energies were on average 0.4 eV off in HSE06 and 0.8 in r²SCAN, and up to 1.1 and 1.7 too low (MgO), and seven faces' affinities 0.3 and 0.4 eV off on average, and up to 0.9 and 1.2; the surface energy is untested."}, "notes": ["The cut breaks 4.7 Bi–Te (3.15 Å) and 4.7 Tl–Te (3.38 Å) bonds per nm², for the two new faces together.", "The slab is bare and stoichiometric. A learned potential (PET-OMat) chose its cut and starting positions, from which r²SCAN+rVV10 relaxed it, with its middle held. A reconstruction may have been missed.", "The remaining notes are on the crystal's structure and ground state.", "Without spin–orbit coupling, the gap in r²SCAN+rVV10 of a compound of Pb, Bi or Po can be far wider than the real one, as it is in PbTe and Bi₂Te₃.", "With spin–orbit coupling a gap in r²SCAN+rVV10 is usually too narrow, so it needn't be nearer the real one than the gap without."], "caution": "Some of these results are doubtful; see the notes after them.", "structure": {"cell": {"a": 4.522, "c": 23.504}, "sites": [["Tl", "3a", 0, 0, 0], ["Bi", "3b", 0, 0, 0.5], ["Te", "6c", 0, 0, 0.242]], "relaxed_in": "r²SCAN+rVV10", "starting_structure": "a calculated one from the Materials Project", "slab": {"atoms": 28, "thickness_A": 22.8, "surface_cell": {"a": 4.52, "b": 9.42, "gamma": 90.0}}}, "values": {"surface_energy_J_per_m2": 0.34, "ionisation_energy_eV": 4.68, "electron_affinity_eV": 4.13, "ionisation_energy_hse06_eV": 4.74, "electron_affinity_hse06_eV": 4.07, "gap_at_face_eV": 0.55, "tensile_surface_stress_averaged_over_directions_N_per_m": 0.0, "outer_atoms_move_out_from_slab_middle_A": {"Te": -0.02}}, "ground_state": {"method": "r²SCAN+rVV10", "program": "dft", "energy_above_hull_meV_per_atom": 0, "magnetic_order": "none"}, "notes_on_the_results": {"notes": ["The values leave out spin–orbit coupling, which takes the crystal's gap from 0.55 to 0.00 eV, and can move both band edges. If it inverts the bands, the real face may have states that cross the gap."]}, "run_times": {"this_property": ["The learned potential PET-OMat, first guess at the structure, which DFT may not use (4 atoms): 11 s on 4 vCPUs (AMD EPYC).", "The learned potential PET-OMat, screening and relaxations of candidate slabs, 3 runs (at most 128 atoms): from 33 s (1 face) to 2.0 min (13 faces) on 16 vCPUs, summing to 3.2 min.", "r²SCAN+rVV10 relaxation in a fixed cell, 7 runs (cell with vacuum): from 21 s (24 atoms, 15 k-points, 4 steps) to 59 s (48 atoms, 9 k-points, 5 steps) on 16 vCPUs (AMD EPYC), summing to 4.2 min.", "r²SCAN+rVV10 relaxation in a fixed cell (16 atoms, 15 k-points, cell with vacuum, 6 steps): 47 s on 4 vCPUs (Intel Xeon 6975P-C).", "r²SCAN+rVV10 single point, 9 runs (cell with vacuum): from 13 s (20 atoms, 21 k-points) to 62 s (48 atoms, 16 k-points) on 16 vCPUs (AMD EPYC), summing to 4.6 min.", "r²SCAN+rVV10 single point, 6 runs: from 15 s (4 atoms, 231 k-points) to 2.7 min (16 atoms, 28 k-points, cell with vacuum) on 4 vCPUs, summing to 4.5 min.", "r²SCAN+rVV10 single point with band energies, 4 runs (cell with vacuum): from 27 s (28 atoms, 21 k-points, bands at 18 k-points) to 97 s (48 atoms, 16 k-points, bands at 17 k-points) on 16 vCPUs (AMD EPYC), summing to 4.1 min.", "r²SCAN+rVV10 single point with band energies, 2 runs (4 atoms, bands at 1 k-point): 6 s (108 k-points) and 7 s (196 k-points) on 4 vCPUs (AMD EPYC).", "HSE06 single point with band energies (4 atoms, 108 k-points, bands at 2 k-points): 9 s on 16 vCPUs (AMD EPYC).", "HSE06 single point, 4 runs (cell with vacuum): from 48 s (16 atoms, 12 k-points) to 79 s (32 atoms, 4 k-points) on 16 vCPUs (AMD EPYC), summing to 4.1 min.", "Together these used 5.8 vCPU-hours.", "These runs were for 4 cuts of its faces together."]}}